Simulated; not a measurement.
{"formula": "Fe2Mo3O8", "space_group": "Cmc2_1", "property": "lattice thermal conductivity", "of": {"temperature_K": 300}, "method": {"name": "harmonic phonons by finite displacements in r²SCAN+U", "program": "Our DFT code for the forces and phonopy 4.13 for the interpolation, with our own scripts for the force constants and sums", "known_error": "In our tests of r²SCAN, 11 of 136 crystals with a measured structure had an imaginary mode, and in 7 crystals whose lowest mode was at 20i to 73i cm⁻¹, VASP's lay within 9 cm⁻¹ of it."}, "notes": ["Wavevectors q are in the reciprocal axes of the conventional cell. After ≡ comes the shortest equivalent one.", "The remaining notes are on the crystal's structure and ground state.", "In our tests on oxides, the gap in r²SCAN with a U missed measured ones by 0.5 eV on average, and was about as often too wide as too narrow.", "r²SCAN+U can choose the wrong magnetic order, or give one to a crystal that really has none.", "With a U, an order of the d orbitals can distort a crystal far more than it really does.", "A U works against bonds between atoms of Mo or W, and favours moments in their place: in our tests with r²SCAN, it removed the pairs of MoO₂'s measured structure, and took the real La₂Mo₂O₇ from 9 to 67 meV per atom above the hull. This crystal has such bonds, so its energy above the hull is probably too high."], "caution": "Some of these results are doubtful; see the notes after them.", "structure": {"cell": {"a": 5.778, "b": 10.014, "c": 10.13}, "sites": [["Fe", "4a", 0, 0.1684, 0], ["Fe", "4a", 0, 0.1685, 0.4403], ["Mo", "4a", 0, 0.3548, 0.7371], ["Mo", "8b", 0.2182, 0.4275, 0.2373], ["O", "4a", 0, 0.0152, 0.8528], ["O", "4a", 0, 0.1654, 0.6345], ["O", "4a", 0, 0.3333, 0.1218], ["O", "4a", 0, 0.4996, 0.3775], ["O", "8b", 0.2342, 0.2449, 0.8471], ["O", "8b", 0.2496, 0.0826, 0.1229]], "relaxed_in": "r²SCAN+U (U = 2.5 eV on Fe and 2.7 eV on Mo)", "starting_structure": "a measured one from the Crystallography Open Database"}, "values": {"conductivity_W_per_m_K": null}, "ground_state": {"method": "r²SCAN+U", "program": "our DFT code", "energy_above_hull_meV_per_atom": 94, "magnetic_order": "antiferromagnetic"}, "notes_on_the_results": {"notes": ["No conductivity was calculated, since the Boltzmann equation needs every phonon to be real.", "There are imaginary modes at 1 of the 6 wavevectors that were calculated. The lowest calculated mode is 55i cm⁻¹ at the zone-boundary point q = (1, 0, 0) ≡ (0, 1, 0). It has 55% of its kinetic energy on O, 33% on Fe and 12% on Mo. O moves furthest. So the crystal would distort at 0 K, unless zero-point motion prevents it. Heat can make such a structure stable, which harmonic phonons can't show.", "Its d or f orbitals are ordered, and how its modes split depends on which of their states the search found.", "The remaining notes are on the crystal's structure and ground state.", "The crystal's structure is within 0.1 Å of space group P6_3mc.", "The crystal's relaxation began in space group P6_3mc with 26 atoms in the primitive cell, and didn't keep that symmetry.", "Started from a learned potential's guess instead, DFT relaxes the crystal into another form, with space group Cmc2_1 and 12.08 Å³ per atom, which is 5 meV per atom lower, and which the energy above the hull doesn't count."]}, "run_times": {"this_property": ["Our DFT code, r²SCAN+U single point, 194 runs (spin-polarised): from 2.3 min (26 atoms, 128 k-points) to 35 min (52 atoms, 64 k-points) on 16 vCPUs, summing to 40 h.", "Our DFT code, PBEsol+U single point, 2 runs (26 atoms, 32 k-points, spin-polarised): 82 s to 1.9 min each on 4 vCPUs (AMD EPYC).", "Our DFT code, PBEsol+U search for the lowest filling of the orbitals (26 atoms, 12 k-points, spin-polarised, light settings): 5.8 min on 4 vCPUs (AMD EPYC).", "Our DFT code, PBEsol+U relaxation, 2 runs (26 atoms, spin-polarised): 52 s (144 k-points, 2 steps) and 85 s (32 k-points, 9 steps) on 16 vCPUs (AMD EPYC).", "Our DFT code, PBEsol+U single point with band energies, 3 runs (26 atoms, 144 k-points, spin-polarised): from 39 s (bands at 9 k-points) to 57 s (bands at 74 k-points) on 16 vCPUs (AMD EPYC), summing to 2.3 min.", "Our DFT code, PBEsol+U DFPT permittivity and Born charges with their ground state (26 atoms, 48 k-points, 192-point k-mesh for the field's response in a reduced basis, spin-polarised): 11 min on 16 vCPUs (AMD EPYC).", "phonopy, phonon spectrum and thermal properties from given force constants (26 atoms): 25 s on 4 vCPUs (Intel Xeon).", "phonopy, phonon density of states from given force constants (26 atoms): 6 s on 4 vCPUs (Intel Xeon).", "Together these used 639 vCPU-hours."]}}